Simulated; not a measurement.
{"formula": "Ta2VO6", "space_group": "P4_2/mnm", "property": "surface energy and band edges", "of": {"face": "(1 1 0)", "termination": "2 O, with O at 0.12 Å beneath it as cut"}, "method": {"name": "r²SCAN+U (U = 1 eV on V) on a slab", "program": "dft", "known_error": "Magnets with a gap are untested, and on ten faces of other crystals ionisation energies were on average 0.8 eV too low in r²SCAN and 0.4 eV off in HSE06, and up to 1.7 and 1.1 too low. No slab in those tests had a U."}, "notes": ["The slab was started in the crystal's magnetic order, and no other was tried at the face.", "The band edges are the crystal's own, and leave out the face's states in the gap.", "The moments are sizes, for each element's outermost atoms, however deep those lie. Each is within a sphere whose radius is about 0.4 of its atom's shortest bond, so a change in that bond at the face changes the value by that alone.", "The cut breaks 6.5 Ta–O (2.00 Å) and 3.2 V–O (2.12 Å) bonds per nm², for the two new faces together.", "With a U, the d or f electrons at a face may have several states, and no other was sought.", "The slab is bare and stoichiometric. A learned potential (PET-OMat) chose its cut and starting positions, from which r²SCAN+U relaxed it, with its middle held. A reconstruction may have been missed.", "The values leave out spin–orbit coupling.", "The remaining notes are on the crystal's structure and ground state.", "In our tests on oxides, the gap in r²SCAN with a U missed measured ones by 0.5 eV on average, and was about as often too wide as too narrow.", "r²SCAN+U can choose the wrong magnetic order, or give one to a crystal that really has none."], "caution": "Some of these results are doubtful; see the notes after them.", "structure": {"cell": {"a": 4.778, "c": 9.149}, "sites": [["Ta", "4e", 0, 0, 0.3306], ["V", "2a", 0, 0, 0], ["O", "4f", 0.313, 0.313, 0], ["O", "8j", 0.2951, 0.2951, 0.3233]], "relaxed_in": "r²SCAN+U (U = 1 eV on V)", "starting_structure": "a measured one from the Crystallography Open Database", "slab": {"atoms": 216, "thickness_A": 20.3, "surface_cell": {"a": 9.15, "b": 13.51, "gamma": 90.0}}}, "values": {"surface_energy_J_per_m2": 1.23, "ionisation_energy_eV": 5.28, "electron_affinity_eV": 4.43, "gap_at_face_eV": 0.3, "filled_surface_states_above_valence_top_eV": 0.55, "tensile_surface_stress_averaged_over_directions_N_per_m": 0.5, "outer_atoms_move_out_from_slab_middle_A": {"O": -0.07}, "moment_within_spheres_of_topmost_atoms_μB": {"V": 2.09}, "their_moment_within_spheres_in_the_crystal_μB": {"V": 2.15}}, "ground_state": {"method": "r²SCAN+U", "program": "dft", "energy_above_hull_meV_per_atom": 0, "magnetic_order": "antiferromagnetic"}, "notes_on_the_results": {"notes": ["The slab's own levels were read only on its energy's coarse mesh, so its states may reach further into the gap.", "A calculation of the band edges in HSE06 failed.", "The surface stress isn't converged with thickness: a thinner slab gives 1.1 N/m.", "The remaining notes are on the crystal's structure and ground state.", "Its volume ends 5% larger than in the measured structure from which it began, which is beyond the usual error.", "The lowest calculated mixture of competing phases rests on the fitted energy of V, with which that metal's compounds are usually off by 0.1 eV for each of its atoms, and seldom by over 0.3. Alloys and other metal-rich compounds of V are left out in r²SCAN+U, and one of them might lower the mixture."]}, "run_times": {"this_property": ["The learned potential PET-OMat, first guess at the structure, which DFT may not use (36 atoms): 10 s on 4 vCPUs (Intel Xeon).", "The learned potential PET-OMat, screening and relaxations of candidate slabs, 4 runs: from 76 s (at most 96 atoms, 1 face) to 15 min (at most 200 atoms, 9 faces) on 16 vCPUs (AMD EPYC), summing to 20 min.", "r²SCAN+U relaxation in a fixed cell, 3 runs (spin-polarised, cell with vacuum): from 23 min (108 atoms, 15 k-points, 5 steps) to 56 min (144 atoms, 6 k-points, 9 steps) on 32 vCPUs, summing to 2.2 h.", "r²SCAN+U relaxation in a fixed cell, 3 runs (15 k-points, spin-polarised, cell with vacuum): from 8.7 min (72 atoms, 6 steps) to 59 min (72 atoms, 8 steps) on 16 vCPUs, summing to 96 min.", "r²SCAN+U single point, 5 runs (spin-polarised, cell with vacuum): from 7.0 min (144 atoms, 4 k-points) to 36 min (216 atoms, 12 k-points) on 32 vCPUs, summing to 83 min.", "r²SCAN+U single point, 7 runs (spin-polarised): from 71 s (36 atoms, 72 k-points) to 13 min (72 atoms, 24 k-points, cell with vacuum) on 16 vCPUs, summing to 31 min.", "r²SCAN+U single point with band energies, out of memory (216 atoms, 12 k-points, bands at 12 k-points, spin-polarised, cell with vacuum): 28 min on 32 vCPUs (Intel Xeon).", "HSE06 single point with band energies (36 atoms, 45 k-points, bands at 2 k-points, spin-polarised): 5.2 min on 32 vCPUs (AMD EPYC).", "r²SCAN+U single point with band energies, 2 runs (36 atoms, bands at 1 k-point, spin-polarised): 17 s (45 k-points) and 41 s (54 k-points) on 16 vCPUs.", "r²SCAN+U single point with band energies, 2 runs (108 atoms, spin-polarised, cell with vacuum): 13 min (18 k-points, bands at 22 k-points) and 13 min (24 k-points, bands at 18 k-points) on 32 vCPUs (AMD EPYC).", "HSE06 single point, out of memory (144 atoms, 4 k-points, spin-polarised, cell with vacuum): 72 s on 16 vCPUs (AMD EPYC).", "HSE06 single point, unfinished, 2 runs (72 atoms, 8 k-points, spin-polarised, cell with vacuum): 7.5 h each on 16 vCPUs (AMD EPYC).", "Together these used 425 vCPU-hours.", "These runs were for 3 cuts of its faces together."]}}